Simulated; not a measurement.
{"formula": "La2RhPdAs2O2", "space_group": "P-4m2", "property": "relaxed structure and formation energy", "method": {"name": "r²SCAN", "program": "dft", "known_error": "On compounds other than oxides and halides in our tests, it missed measured formation enthalpies by 0.06 eV per atom and volumes by 1.6% on average. Its competing phases and elements may have used any of our builds. Put on one zero, their energies agreed within 0.13 meV per atom in nine of ten, but about one magnetic run in fifty ended in another state."}, "notes": ["A learned potential took the relaxation's first steps, and DFT finished it. No distortion of lower symmetry was looked for, except any that an order of spins or orbitals brings, so the crystal may be unstable against one.", "The hull is built from a list of measured and predicted phases of these elements, in the same method. Most of those were relaxed by a learned potential and then loosely by DFT, which in a few left the potential's cell as it was.", "In our tests the cohesive energies of 22 transition metals missed by 0.4 eV per atom on average, and a compound carries its elements' errors in proportion.", "The states at the Fermi level are averaged over about 0.1 eV.", "A label such as O1 counts that element's sites, in the structure's order.", "Our list of phases has no other structure of this formula, so none was compared."], "structure": {"cell": {"a": 4.196, "c": 8.438}, "sites": [["La", "2g", 0, 0.5, 0.3619], ["Rh", "1a", 0, 0, 0], ["Pd", "1b", 0.5, 0.5, 0], ["As", "2g", 0, 0.5, 0.8475], ["O", "1c", 0.5, 0.5, 0.5], ["O", "1d", 0, 0, 0.5]], "relaxed_in": "r²SCAN", "before_relaxation": {"source": "a calculated one from the Open Quantum Materials Database", "space_group": "P-4m2", "cell": {"a": 4.192, "c": 8.418}, "sites": [["La", "2g", 0, 0.5, 0.3615], ["Rh", "1a", 0, 0, 0], ["Pd", "1b", 0.5, 0.5, 0], ["As", "2g", 0, 0.5, 0.8429], ["O", "1c", 0.5, 0.5, 0.5], ["O", "1d", 0, 0, 0.5]]}}, "values": {"formation_energy_eV_per_atom": -2.1, "energy_above_hull_meV_per_atom": 16, "cohesive_energy_eV_per_atom": 5.7, "band_gap_eV": 0.0, "states_at_fermi_level_per_eV_per_atom": 0.4, "unenhanced_sommerfeld_coefficient_mJ_per_K2_per_mol_of_atoms": 0.94, "density_g_per_cm3": 7.48, "volume_Å3_per_atom": 18.57, "magnetic_order": "none", "dimensions_of_bonding": 3, "is_polar": false, "nearest_neighbours_Å": {"La–O": 2.4, "Pd–As": 2.46, "Rh–As": 2.46}, "neighbours": {"La": "4 O at 2.40 Å and 4 As at 3.45 Å [1 more As at 4.10 Å]", "Rh": "4 As at 2.46 Å and 4 Pd at 2.97 Å [RhAs₄ tetrahedron, angles 106 to 117°]", "Pd": "4 As at 2.46 Å and 4 Rh at 2.97 Å [PdAs₄ tetrahedron, angles 106 to 117°]", "As": "2 Rh at 2.46 Å, 2 Pd at 2.46 Å and 4 La at 3.45 Å", "O1": "4 La at 2.40 Å", "O2": "4 La at 2.40 Å"}, "shortest_distances_of_other_pairs_Å": {"La–Rh": 3.71, "La–Pd": 3.71, "La–La": 3.77}, "lowest_mixture_of_other_formulas": [{"formula": "LaPdAsO", "space_group": "P4/nmm", "share_of_atoms": 0.5, "formation_energy_eV_per_atom": -2.064, "structure_is_from": "Alexandria"}, {"formula": "LaRhAsO", "space_group": "P4/nmm", "share_of_atoms": 0.5, "formation_energy_eV_per_atom": -2.168, "structure_is_from": "Alexandria"}], "energy_above_that_mixture_meV_per_atom": 16}, "notes_on_the_results": {"notes": ["Through its 4 As and 4 O, La shares faces with 4 La, edges with 4 La, 2 Rh and 2 Pd, and corners with 4 La, 4 Rh and 4 Pd. Through its 4 As, Rh shares edges with 4 La and 4 Pd, and corners with 8 La and 4 Rh (Rh–As–Rh 117°). Through its 4 As, Pd shares edges with 4 La and 4 Rh, and corners with 8 La and 4 Pd (Pd–As–Pd 117°).", "The formation energy is relative to double hcp La, fcc Rh, fcc Pd (ferromagnetic in r²SCAN, unlike the real metal; the moments lower that metal by about 10 meV per Pd atom), black As (not its usual form) and O₂ molecules.", "No lower state came from starting with parallel or opposed spins. The first, coarse run had moments, which died in the relaxation."]}, "run_times": {"relaxation_and_ground_state": ["The learned potential PET-MAD, first guess at the structure, which DFT may not use (8 atoms): 13 s on 4 vCPUs (AMD EPYC).", "r²SCAN single point, 11 runs: from 10 s (8 atoms, 216 k-points, light settings) to 38 s (16 atoms, 108 k-points, spin-polarised, light settings) on 4 vCPUs (AMD EPYC), summing to 4.0 min.", "r²SCAN single point (16 atoms, 144 k-points, spin-polarised, light settings): 18 s on 16 vCPUs (AMD EPYC).", "r²SCAN relaxation, 2 runs (8 atoms, 294 k-points, spin-polarised, 6 steps): 15 to 16 s each on 16 vCPUs (AMD EPYC).", "r²SCAN single point with band energies (8 atoms, 294 k-points, bands at 158 k-points): 23 s on 4 vCPUs (AMD EPYC).", "Together these used 31 vCPU-minutes."]}}